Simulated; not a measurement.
{"formula": "CoPtO2", "space_group": "R-3m", "property": "Raman spectrum", "method": {"name": "harmonic modes at Γ, from force constants by perturbation theory in r²SCAN+U", "program": "The DFT code, with our own scripts for the modes and their symmetries", "known_error": "In our tests on 8 metals, half of 23 measured Raman lines were met within 2.1%, but three were 13 to 15% off."}, "notes": ["The lines' areas aren't calculated.", "The k-points can move a metal's low modes far: in our tests a denser mesh raised one by half in one metal, and made a large imaginary one real in another.", "The values leave out spin–orbit coupling."], "caution": "Some of these results are doubtful; see the notes after them.", "structure": {"cell": {"a": 2.825, "c": 17.808}, "sites": [["Co", "3a", 0, 0, 0], ["Pt", "3b", 0, 0, 0.5], ["O", "6c", 0, 0, 0.3879]], "relaxed_in": "r²SCAN+U (U = 2.3 eV on Co)", "starting_structure": "a calculated one from the Materials Project"}, "values": {"lines_allowed_by_symmetry": 2, "strongest_line_cm-1": null, "strongest_line_percent_of_area": null, "strongest_line_efficiency_1e-9_per_cm_per_sr": null, "total_efficiency_1e-9_per_cm_per_sr": null, "lines": [{"frequency_cm-1": 535, "symmetry": "Eg", "kinetic_energy_and_motion": "O 100%; stretches Co–O"}, {"frequency_cm-1": 742, "symmetry": "A1g", "kinetic_energy_and_motion": "O 100%; stretches Pt–O and Co–O"}], "optical_modes_by_where_symmetry_allows_them": {"Raman": "A1g + Eg", "infrared": "2A2u + 2Eu"}}, "ground_state": {"method": "r²SCAN+U", "program": "dft", "energy_above_hull_meV_per_atom": 0, "magnetic_order": "none"}, "notes_on_the_results": {"notes": ["In r²SCAN+U the crystal has no gap, so any laser would be in resonance.", "A separate calculation of its harmonic spectrum, by frozen waves, found no imaginary mode at its own wavevectors.", "The remaining notes are on the crystal's structure and ground state.", "The crystal comes out as a metal with its U, which suits insulators: a U favours moments, and an order of charges or orbitals that would open a gap can be missed."]}, "run_times": {"this_property": ["r²SCAN+U DFPT Γ-point phonons with their ground state (4 atoms, 6,125 k-points): 11 min on 16 vCPUs (AMD EPYC)."]}}